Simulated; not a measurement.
{"formula": "C7H11NO4", "space_group": "P2_1", "property": "band gap under pressure", "method": {"name": "r²SCAN+rVV10, from cells of slightly less and more volume with the shape and atoms relaxed, at 0 K", "program": "dft", "known_error": "In our tests of r²SCAN on nine mostly stiff crystals without moments, the gap's dE/d ln V was on average 1.0 eV from the measured one and its dE/dP 7 meV per GPa, though a soft crystal's error per GPa can be many times that."}, "notes": ["Its molecules, chains or layers are only weakly bound to one another, so the modulus, and any slope per GPa, is rough.", "The remaining notes are on the crystal's structure and ground state.", "In a crystal of molecules, the gap in r²SCAN+rVV10 was typically 35 to 45% narrower than by G₀W₀ in our tests."], "structure": {"cell": {"a": 4.596, "b": 14.447, "c": 5.413, "beta": 98.86}, "sites": [["C", "2a", 0.0196, 0, 0.1119], ["C", "2a", 0.0306, 0.7065, 0.3645], ["C", "2a", 0.0753, 0.4145, 0.0478], ["C", "2a", 0.0972, 0.2396, 0.8982], ["C", "2a", 0.1527, 0.3436, 0.8595], ["C", "2a", 0.1745, 0.9607, 0.3607], ["C", "2a", 0.2002, 0.7922, 0.4717], ["H", "2a", 0.0773, 0.7327, 0.9843], ["H", "2a", 0.1141, 0.8891, 0.8718], ["H", "2a", 0.1215, 1.0006, 0.5195], ["H", "2a", 0.1655, 0.0453, 0.0268], ["H", "2a", 0.1538, 0.195, 0.5306], ["H", "2a", 0.233, 0.6013, 0.534], ["H", "2a", 0.2546, 0.4292, 0.1988], ["H", "2a", 0.3148, 0.585, 0.989], ["H", "2a", 0.3781, 0.3527, 0.8207], ["H", "2a", 0.4133, 0.9601, 0.369], ["H", "2a", 0.4371, 0.219, 0.153], ["O", "2a", 0.2064, 0.6271, 0.3645], ["O", "2a", 0.2308, 0.5521, 0.8378], ["O", "2a", 0.3484, 0.1888, 0.996], ["O", "2a", 0.4249, 0.7947, 0.6296], ["N", "2a", 0.0634, 0.8661, 0.3609]], "relaxed_in": "r²SCAN+rVV10", "starting_structure": "a measured one from the Crystallography Open Database"}, "values": {"gap_slope_with_pressure_meV_per_GPa": -75.2, "gap_slope_with_log_volume_eV": 1.37, "least_direct_gap_slope_with_log_volume_eV": 1.37, "hydrostatic_bulk_modulus_GPa": 18.2}, "ground_state": {"method": "r²SCAN+rVV10", "program": "dft", "energy_above_hull_meV_per_atom": 184, "band_gap_eV": 5.08, "magnetic_order": "none"}, "notes_on_the_results": {"notes": ["With 2% less and more volume (steps of 0.02 in ln V), and the shape and atoms relaxed, the pressure changes by +0.39 and −0.33 GPa, which is a bulk modulus of 18.2 GPa. Each 1% of volume changes a by 0.57%, b by 0.10% and c by 0.39%, and the angles too.", "The r²SCAN+rVV10 gap changes by −30 meV when squeezed and by +25 meV when stretched, so dE/d ln V is 1.37 eV and dE/dP is −75.2 meV per GPa.", "The gap stays direct, so the least direct gap has nearly the same slope."]}, "run_times": {"this_property": ["r²SCAN+rVV10 relaxation in a fixed cell, 7 runs (46 atoms, 112 k-points): from 24 s (5 steps) to 3.1 min (8 steps) on 16 vCPUs, summing to 12 min.", "r²SCAN+rVV10 single point with band energies, 3 runs (46 atoms, 30 k-points): from 17 s to 32 s (both of those: bands at 28 k-points) on 16 vCPUs (Intel Xeon), summing to 80 s.", "Together these used 3.6 vCPU-hours."]}}